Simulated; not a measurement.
{"title": "As₂(g) → As₂*, on InP(111)A-2×2", "sort": "adsorption of a growth species", "process": "epitaxy on InP from the vapour, or its doping, pretreatment or contamination", "equation": "As₂(g) → As₂*", "surface": "InP(111)A-2×2: one In vacancy in each 2×2 unit. It is clean. In the equation, * marks a group on the surface.", "molecules": ["diarsenic"], "series": [{"series": "adsorption of a growth species, as the face changes (reaction: As₂(g) → As₂*; crystal: InP; cover: none)", "what_changes": "the face", "here": "(111)A-2×2"}, {"series": "adsorption of a growth species, as the crystal changes (reaction: As₂(g) → As₂*; face: (111)A-2×2; cover: none)", "what_changes": "the crystal", "here": "InP"}, {"series": "adsorption of a growth species, as the reaction changes (crystal: InP; face: (111)A-2×2; cover: none)", "what_changes": "the reaction", "here": "As₂(g) → As₂*"}], "method": {"slab": "The slab has 8 atomic layers, and was built at the bulk's r²SCAN+rVV10 lattice constants. Its lowest two layers are held, as is the underside's ending of H on three dangling bonds in four. The top's reconstruction and cover were chosen, and weren't tested against others. For this record DFT relaxed all but the 33 held atoms of the slab's 102 (In₄₅P₄₈H₉), in a periodic cell of 14.42 by 14.42 Å at 60° (1.80 nm²) that is 27.5 Å high.", "dft": "Plane-wave PAW DFT in our DFT code, with a cutoff of 510 eV (around which the plane waves fade out), a 2×2 mesh of k-points shifted from Γ by 0.5 and 0.5 of a step, Gaussian smearing of 0.02 eV and a dipole correction. Each gas is one molecule in a box, at the same cutoff. Structures were converged on r²SCAN+rVV10's own forces, to 0.03 eV/Å unless a doubt says otherwise, by our optimiser, in which a learned potential only chooses the next point. Each energy is then a single point with a search for lower electronic states, magnetic ones included. The values in HSE06-D3(BJ), rev-vdW-DF2, RPBE and ωB97M-V are such single points on r²SCAN+rVV10's structures, and not those methods' own minima or saddles. RPBE has no dispersion term, so can put a state that dispersion binds, as it does a large adsorbed molecule, far too high.", "search": "Where a state's sites or forms were searched, that was done with the potential PET-MAD (PET-MAD-S 1.6, learned from r²SCAN without spin), with D3(BJ) added. DFT relaxed the lowest few, and its lowest is given, passing over any that were seen to have split or swapped atoms. A lower form may exist.", "warnings": "The optimiser's points go through the program's interface for dynamics, which can warn of a trajectory's energy whenever the search jumps to an unrelated structure. A real change of electronic state at a given structure shows against its single point, and is then listed as a doubt."}, "known_errors": ["This sort of step hasn't been checked against measurements. Where 17 of our saddles' energies from the gas were set against experiments, mostly for small molecules on silicon and metals, r²SCAN+rVV10 was off by 0.38 eV on average (70% of their mean size), and too low in 16. On the same structures the error was 0.30 eV (55%) in rev-vdW-DF2, 0.28 eV (51%) in RPBE.", "On our structures, mostly of non-metals, VASP's single points repeated 133 of r²SCAN+rVV10's barriers to 0.008 eV on average (1% of their mean size), and 159 reaction energies to 0.012 eV (1%). A finer k-mesh moved such values by under 0.01 eV on average (under 1%), and by 0.17 eV at most.", "Energies are electronic ones, extrapolated to no smearing, with no zero-point, thermal or entropy terms and no spin–orbit coupling. They hold for this slab and coverage, and the slab's size wasn't varied for this case."], "values": [{"quantity": "adsorption energy", "definition": "The energy with the molecule in the lowest place that was found, less that of the surface and the molecule apart, so it's negative where it binds. No path from the gas was calculated.", "eV": {"r²SCAN+rVV10": -1.51, "HSE06-D3(BJ)": -1.85, "rev-vdW-DF2": -1.29, "RPBE": -0.7, "ωB97M-V": -1.04}, "agreement": "The slab's 4 methods with dispersion agree on the sign, and span 0.81 eV, or 54% of r²SCAN+rVV10's value. RPBE, without dispersion, has the same sign as r²SCAN+rVV10."}], "states": {"about": "All of these are r²SCAN+rVV10's, unless a key names another method. An atom's number is its place in the cell, and a bonded neighbour is any atom within about 1.3 times the sum of the covalent radii, which at a saddle can be a mere contact. A slab's gap and edges are those of the whole thin slab at its k-points, surface states and underside included, so they aren't the material's own. Those points omit Γ, so they can overstate even the slab's gap, and serve only to compare states. Where a molecule has no bound empty level, its LUMO is a state of its box. The dipole is the whole cell's, and is positive where its positive end is on top.", "each": [{"state": "the surface", "formula": "In₄₅P₄₈H₉", "forms_relaxed_by_dft": 1, "gap_eV": {"r²SCAN+rVV10": 1.5, "HSE06-D3(BJ)": 1.88}, "band_edges_from_the_vacuum_eV": {"r²SCAN+rVV10": {"highest_filled": -4.51, "lowest_empty": -3.01}, "HSE06-D3(BJ)": {"highest_filled": -4.69, "lowest_empty": -2.81}}, "dipole_e_Å": 0.15}, {"state": "As₂ in the gas", "formula": "As₂", "bonded_neighbours_Å": {"As1": "As2 2.09", "As2": "As1 2.09"}, "bader_charges_e": {"As1": 0.0, "As2": 0.0}, "homo_lumo_gap_eV": {"r²SCAN+rVV10": 3.47, "HSE06-D3(BJ)": 4.04}}, {"state": "As₂ on the surface", "formula": "In₄₅As₂P₄₈H₉", "forms_relaxed_by_dft": 8, "bonded_neighbours_Å": {"As103": "As104 2.47, In4 2.76, In2 2.76", "As104": "P11 2.41, P13 2.41, As103 2.47"}, "bader_charges_e": {"As103": -0.49, "As104": 0.25}, "gap_eV": {"r²SCAN+rVV10": 1.37, "HSE06-D3(BJ)": 1.75}, "band_edges_from_the_vacuum_eV": {"r²SCAN+rVV10": {"highest_filled": -4.68, "lowest_empty": -3.31}, "HSE06-D3(BJ)": {"highest_filled": -4.83, "lowest_empty": -3.09}}, "dipole_e_Å": -0.12, "positions_Å": "In2 6.05 2.33 18.43; In4 9.37 4.25 18.43; P11 7.31 0.19 17.62; P13 10.60 2.09 17.62; As103 8.16 2.52 20.19; As104 9.24 0.65 18.98"}]}, "run_times": ["relaxations with the learned potential PET-MAD and D3(BJ) (104 atoms): 129 s on 8 vCPUs (AMD EPYC).", "r²SCAN+rVV10 relaxation in our DFT code, with the learned potential PET-MAD choosing the steps, 9 runs (102 to 104 atoms): 110 to 1,489 s each on 16 vCPUs (AMD EPYC, Intel Xeon).", "r²SCAN+rVV10 single point in our DFT code, with a search for lower electronic states, 9 runs (102 to 104 atoms): 185 to 804 s each on 16 vCPUs (AMD EPYC, Intel Xeon, Intel Xeon 6975P-C).", "rev-vdW-DF2 single point in our DFT code, with a search for lower electronic states, 2 runs (102 to 104 atoms): 179 to 242 s each on 16 vCPUs (AMD EPYC, Intel Xeon).", "RPBE single point in our DFT code, with a search for lower electronic states, 2 runs (102 to 104 atoms): 126 to 186 s each on 16 vCPUs (AMD EPYC, Intel Xeon).", "HSE06-D3(BJ) single point in our DFT code, with a search for lower electronic states (102 atoms): 1,907 s on 16 vCPUs (Intel Xeon).", "a run of our DFT code that needed more memory (102 atoms): 1,858 s on 16 vCPUs (Intel Xeon).", "ωB97M-V single point in our DFT code, with a search for lower electronic states, 2 runs (102 to 104 atoms): 92 to 111 s each on one H100.", "r²SCAN+rVV10 relaxation of a molecule in our DFT code, with the learned potential PET-MAD choosing the steps (2 atoms): 14 s on 8 vCPUs (AMD EPYC).", "r²SCAN+rVV10 single point of a molecule in our DFT code, with a search for lower electronic states (2 atoms): 20 s on 8 vCPUs (AMD EPYC).", "rev-vdW-DF2 single point of a molecule in our DFT code, with a search for lower electronic states (2 atoms): 10 s on 8 vCPUs (AMD EPYC).", "RPBE single point of a molecule in our DFT code, with a search for lower electronic states (2 atoms): 8 s on 8 vCPUs (AMD EPYC).", "HSE06-D3(BJ) single point of a molecule in our DFT code, with a search for lower electronic states (2 atoms): 11 s on 8 vCPUs (AMD EPYC).", "ωB97M-V single point of a molecule in our DFT code, with a search for lower electronic states (2 atoms): 32 s on 8 vCPUs (AMD EPYC).", "HSE06-D3(BJ) single point in our DFT code, with a search for lower electronic states (104 atoms): 31 s on one H100."]}